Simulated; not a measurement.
{"series": "Ions by the loss of Cl from MCl5(NCMe), in the gas", "what_changes": "the central atom, M", "about": "These values are gathered from the members' own records, and the series may have further members that aren't given here. A pair of members is compared in the methods that have both. The methods disagree on it if two put it in opposite orders, each by more than any stated margin, and it's otherwise too close to tell if one is within that margin. Signs are counted likewise. A percentage is null where the mean size is within the margin. Agreement between methods doesn't show that they're right.", "quantities": [{"quantity": "the threshold at 0 K of dissociative attachment, with the electron on what is lost, in eV", "methods_and_checks": ["A threshold is the least energy that an electron has to bring for the parts at rest, with no barrier or resonance calculated, and a negative one means that the step gives out energy. Single points in PySCF, in a triple-zeta basis with diffuse functions (quadruple zeta for CCSD(T)), on ωB97X-D3(BJ) structures, with a shared spin–orbit shift and, unless the value is vertical, zero-point energy. A member may never have been made. Each ion has the lowest form that any start reached. Other isomers weren't searched for, and may lie lower. Thresholds of attachment aren't checked against measurements."], "members": [{"member": "e⁻ + NbCl5(NCMe) → NbCl4(NCMe) + Cl⁻", "ωB97M-V": -0.9, "PBE0-D3(BJ)": -0.68, "r²SCAN-D4": -0.5, "B2GP-PLYP-D3(BJ)": -0.52}, {"member": "e⁻ + TaCl5(NCMe) → TaCl4(NCMe) + Cl⁻", "ωB97M-V": -0.1, "PBE0-D3(BJ)": 0.05, "r²SCAN-D4": 0.15, "B2GP-PLYP-D3(BJ)": 0.19}, {"member": "e⁻ + WCl5(NCMe) → WCl4(NCMe) + Cl⁻", "ωB97M-V": -1.14, "PBE0-D3(BJ)": -0.93, "r²SCAN-D4": -0.8, "B2GP-PLYP-D3(BJ)": -0.8}], "agreement": {"margin": 0.05, "all methods": {"on_each_member's_sign": {"agree": 2, "disagree": 1}, "on_each_pair's_order": {"agree": 3, "disagree": 0}}, "PBE0-D3(BJ) against ωB97M-V": {"on_each_member's_sign": {"agree": 2, "disagree": 0, "too_close_to_tell": 1}, "on_each_pair's_order": {"agree": 3, "disagree": 0}, "mean_difference": 0.193, "mean_absolute_difference_as_percent_of_the_mean_size": 27.1, "mean_absolute_difference_in_changes_between_members_as_percent_of_their_mean_size": 6.7}, "r²SCAN-D4 against ωB97M-V": {"on_each_member's_sign": {"agree": 2, "disagree": 1}, "on_each_pair's_order": {"agree": 3, "disagree": 0}, "mean_difference": 0.33, "mean_absolute_difference_as_percent_of_the_mean_size": 46.3, "mean_absolute_difference_in_changes_between_members_as_percent_of_their_mean_size": 14.4}, "B2GP-PLYP-D3(BJ) against ωB97M-V": {"on_each_member's_sign": {"agree": 2, "disagree": 1}, "on_each_pair's_order": {"agree": 3, "disagree": 0}, "mean_difference": 0.337, "mean_absolute_difference_as_percent_of_the_mean_size": 47.2, "mean_absolute_difference_in_changes_between_members_as_percent_of_their_mean_size": 8.7}}}, {"quantity": "the threshold at 0 K of dissociative ionisation, in eV", "methods_and_checks": ["A threshold is the least energy that an electron has to bring for the parts at rest, with no barrier or resonance calculated, and a negative one means that the step gives out energy. Single points in PySCF, in a triple-zeta basis with diffuse functions (quadruple zeta for CCSD(T)), on ωB97X-D3(BJ) structures, with a shared spin–orbit shift and, unless the value is vertical, zero-point energy. A member may never have been made. Each ion has the lowest form that any start reached. Other isomers weren't searched for, and may lie lower. The check that follows covers only the members that are marked as within it. On 16 measured thresholds of dissociative ionisation (of halomethanes, three hydrides and three carbonyls), ωB97M-V is off by a mean of 0.25 eV (2.1%), which passes the limit of 3% that was set beforehand, as do its trends."], "members": [{"member": "e⁻ + NbCl5(NCMe) → NbCl4(NCMe)⁺ + Cl + 2 e⁻", "ωB97M-V": 9.91, "PBE0-D3(BJ)": 9.88, "r²SCAN-D4": 9.93, "B2GP-PLYP-D3(BJ)": 9.91}, {"member": "e⁻ + TaCl5(NCMe) → TaCl4(NCMe)⁺ + Cl + 2 e⁻", "ωB97M-V": 10.04, "PBE0-D3(BJ)": 9.99, "r²SCAN-D4": 10.03, "B2GP-PLYP-D3(BJ)": 10.03}, {"member": "e⁻ + WCl5(NCMe) → WCl4(NCMe)⁺ + Cl + 2 e⁻", "ωB97M-V": 9.94, "PBE0-D3(BJ)": 9.9, "r²SCAN-D4": 9.95, "B2GP-PLYP-D3(BJ)": 9.93}], "agreement": {"margin": 0.05, "all methods": {"on_each_member's_sign": {"agree": 3, "disagree": 0}, "on_each_pair's_order": {"agree": 2, "disagree": 0, "too_close_to_tell": 1}}, "PBE0-D3(BJ) against ωB97M-V": {"on_each_member's_sign": {"agree": 3, "disagree": 0}, "on_each_pair's_order": {"agree": 2, "disagree": 0, "too_close_to_tell": 1}, "mean_difference": -0.04, "mean_absolute_difference_as_percent_of_the_mean_size": 0.4, "mean_absolute_difference_in_changes_between_members_as_percent_of_their_mean_size": 15.4}, "r²SCAN-D4 against ωB97M-V": {"on_each_member's_sign": {"agree": 3, "disagree": 0}, "on_each_pair's_order": {"agree": 2, "disagree": 0, "too_close_to_tell": 1}, "mean_difference": 0.00667, "mean_absolute_difference_as_percent_of_the_mean_size": 0.1, "mean_absolute_difference_in_changes_between_members_as_percent_of_their_mean_size": 23.1}, "B2GP-PLYP-D3(BJ) against ωB97M-V": {"on_each_member's_sign": {"agree": 3, "disagree": 0}, "on_each_pair's_order": {"agree": 2, "disagree": 0, "too_close_to_tell": 1}, "mean_difference": -0.00667, "mean_absolute_difference_as_percent_of_the_mean_size": 0.1, "mean_absolute_difference_in_changes_between_members_as_percent_of_their_mean_size": 7.7}}}, {"quantity": "the threshold at 0 K of dissociative attachment, with the electron on what remains, in eV", "methods_and_checks": ["A threshold is the least energy that an electron has to bring for the parts at rest, with no barrier or resonance calculated, and a negative one means that the step gives out energy. Single points in PySCF, in a triple-zeta basis with diffuse functions (quadruple zeta for CCSD(T)), on ωB97X-D3(BJ) structures, with a shared spin–orbit shift and, unless the value is vertical, zero-point energy. A member may never have been made. Each ion has the lowest form that any start reached. Other isomers weren't searched for, and may lie lower. Thresholds of attachment aren't checked against measurements."], "members": [{"member": "e⁻ + NbCl5(NCMe) → NbCl4(NCMe)⁻ (rearranged) + Cl", "note": "NbCl4(NCMe)⁻ has 1 new Nb–C contact at a bonding distance (2.05 Å). So this value isn't comparable with an intact ion's. The triplet of NbCl4(NCMe)⁻ lies too close to its singlet to be sure of its spin.", "ωB97M-V": 0.28, "PBE0-D3(BJ)": 0.34, "r²SCAN-D4": 0.54, "B2GP-PLYP-D3(BJ)": 0.45}, {"member": "e⁻ + TaCl5(NCMe) → TaCl4(NCMe)⁻ (rearranged) + Cl", "note": "TaCl4(NCMe)⁻ has 1 new Ta–C contact at a bonding distance (2.05 Å). So this value isn't comparable with an intact ion's.", "ωB97M-V": 0.81, "PBE0-D3(BJ)": 0.81, "r²SCAN-D4": 0.96, "B2GP-PLYP-D3(BJ)": 0.92}, {"member": "e⁻ + WCl5(NCMe) → WCl4(NCMe)⁻ (rearranged) + Cl", "note": "WCl4(NCMe)⁻ has 1 new W–C contact at a bonding distance (2.07 Å). So this value isn't comparable with an intact ion's.", "ωB97M-V": 0.27, "PBE0-D3(BJ)": 0.37, "r²SCAN-D4": 0.55, "B2GP-PLYP-D3(BJ)": 0.43}], "agreement": {"margin": 0.05, "all methods": {"on_each_member's_sign": {"agree": 3, "disagree": 0}, "on_each_pair's_order": {"agree": 2, "disagree": 0, "too_close_to_tell": 1}}, "PBE0-D3(BJ) against ωB97M-V": {"on_each_member's_sign": {"agree": 3, "disagree": 0}, "on_each_pair's_order": {"agree": 2, "disagree": 0, "too_close_to_tell": 1}, "mean_difference": 0.0533, "mean_absolute_difference_as_percent_of_the_mean_size": 11.8, "mean_absolute_difference_in_changes_between_members_as_percent_of_their_mean_size": 18.5}, "r²SCAN-D4 against ωB97M-V": {"on_each_member's_sign": {"agree": 3, "disagree": 0}, "on_each_pair's_order": {"agree": 2, "disagree": 0, "too_close_to_tell": 1}, "mean_difference": 0.23, "mean_absolute_difference_as_percent_of_the_mean_size": 50.7, "mean_absolute_difference_in_changes_between_members_as_percent_of_their_mean_size": 24.1}, "B2GP-PLYP-D3(BJ) against ωB97M-V": {"on_each_member's_sign": {"agree": 3, "disagree": 0}, "on_each_pair's_order": {"agree": 2, "disagree": 0, "too_close_to_tell": 1}, "mean_difference": 0.147, "mean_absolute_difference_as_percent_of_the_mean_size": 32.4, "mean_absolute_difference_in_changes_between_members_as_percent_of_their_mean_size": 11.1}}}]}